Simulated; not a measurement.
{"formula": "Li2YPO", "space_group": "P4/mmm", "property": "orbital make-up of the electronic states", "method": {"name": "r²SCAN, with Löwdin's projections of the states", "program": "our DFT code", "known_error": "In our tests on 61 crystals, our DFT code and VASP agreed within 0.05 eV on a centre and 1 point on a share nine times in ten, but another choice of orbitals often changes a share by 10 to 60% of itself, and typically moves a centre by 0.1 eV, or by 0.3 for an early metal's d and 0.7 for a metal's p."}, "notes": ["Our DFT code projects the states on free atoms' orbitals, made orthogonal by Löwdin's method, and our own script averages over energy, so counts and shares are approximate.", "A shell's centre is the mean energy of the middle 80% of its filled states, over all its element's atoms, and its marks are the means around their 10% and 90% points. Its count includes its share of the bonds, so a formally empty shell has one too.", "What a shell has below the lowest energy that is counted, as in the 2s bands of N, O and F, is left out, so its count can be short.", "Energies are from the valence-band top, and states are counted down to −12 eV. A shell may have gaps between its marks, so its centre is a mean and needn't be a level. Weight in a distant band can pull a mark far out, and the centre too.", "The shares of the highest filled and the lowest empty state are means over any states that are degenerate with them. Those within 0.3 eV can differ, since a flatter band nearby can outweigh that state.", "The rest of the states lies in shells that aren't named, such as most elements' outer s, or in no orbital, as between the atoms. Most metals' empty p shells aren't projected on, so their neighbours' counts and shares take in part of that weight.", "The d shell of Y is wide enough to take in part of the neighbours' states, so its weight in the filled states can be too high."], "caution": "The crystal's structure or ground state is in some doubt; see the notes after the results.", "values": {"filled_shells": {"Y 4d": {"electrons_per_atom": 1.9, "centre_eV": -3.06, "lower_mark_eV": -7.7, "upper_mark_eV": -1.1}, "P 3p": {"electrons_per_atom": 4.3, "centre_eV": -1.75, "lower_mark_eV": -3.3, "upper_mark_eV": -0.9}, "O 2p": {"electrons_per_atom": 5.2, "centre_eV": -3.88, "lower_mark_eV": -4.5, "upper_mark_eV": -2.4}}, "shares_within_0.3_eV_of_the_valence_band_top_percent": {"P 3p": 87, "Y 4d": 8, "O 2p": 2, "the rest": 3}, "shares_within_0.3_eV_of_the_conduction_band_bottom_percent": {"Y 4d": 84, "P 3p": 9, "the rest": 6}, "shares_of_the_highest_filled_state_percent": {"P 3p": 93, "O 2p": 4, "the rest": 3}, "shares_of_the_lowest_empty_state_percent": {"Y 4d": 94, "the rest": 6}}, "structure": {"cell": {"a": 4.001, "c": 4.57}, "sites": [["Li", "2e", 0, 0.5, 0.5], ["Y", "1a", 0, 0, 0], ["P", "1c", 0.5, 0.5, 0], ["O", "1b", 0, 0, 0.5]], "relaxed_in": "r²SCAN", "starting_structure": "a calculated one from the Alexandria database"}, "ground_state": {"method": "r²SCAN", "program": "our DFT code", "energy_above_hull_meV_per_atom": 30, "magnetic_order": "none"}, "notes_on_the_results": {"notes": ["The remaining notes are on the crystal's structure and ground state.", "In r²SCAN, a gap as narrow as this crystal's is often half the real one, or less."]}, "run_times": {"this_property": ["Our DFT code, r²SCAN single point with density of states (5 atoms, 7×7×7 k-mesh, 2,352-point k-mesh for the density of states): 13 s on 4 vCPUs (Intel Xeon)."]}}